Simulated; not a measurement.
{"formula": "CaAu5", "space_group": "F-43m", "property": "surface energy and work function", "of": {"face": "(1 1 1)", "terminations": ["half a plane of Au, with Au at 0.56 Å and Ca at 1.12 Å beneath it as cut", "half a plane of Au, with 3 Au at 1.69 Å beneath it as cut"]}, "method": {"name": "r²SCAN on a slab", "program": "our DFT code", "known_error": "In our r²SCAN tests, work functions were 0.2 eV too low on average and up to 0.7 (37 faces of 16 crystals), and five elements' mean surface energies within 21% of measurement; compounds' are untested."}, "notes": ["The surface stress is rough: in our test on one face of a metal, it went from 0.8 to 1.9 N/m with the mesh and the thickness.", "The cut leaves half of one plane on each side, and a face that ends in a whole plane can have very different values.", "The cut breaks 34.2 Au–Au (2.75 to 3.23 Å) and 19.0 Ca–Au (3.23 to 3.37 Å) bonds per nm², for the two new faces together.", "The slab's two sides differ, so its energy and stress are their means, and any pair of numbers is in the order of the terminations.", "The slab is bare and stoichiometric. A learned potential (PET-OMat) chose its cut and starting positions, from which r²SCAN relaxed it, with its middle held. A reconstruction may have been missed, and no other thickness was tried.", "The values leave out spin–orbit coupling."], "caution": "The crystal's structure or ground state is in some doubt; see the notes after the results.", "values": {"mean_surface_energy_J_per_m2": 0.88, "work_function_eV": [4.31, 4.86], "mean_tensile_surface_stress_averaged_over_directions_N_per_m": 1.3, "outer_atoms_move_out_from_slab_middle_A": [{"Au": -0.36}, {"Au": -0.66}]}, "structure": {"cell": {"a": 7.794}, "sites": [["Ca", "4a", 0, 0, 0], ["Au", "4c", 0.25, 0.25, 0.25], ["Au", "16e", 0.6247, 0.6247, 0.6247]], "relaxed_in": "r²SCAN", "starting_structure": "a calculated one from the Materials Project", "slab": {"atoms": 36, "thickness_A": 13.5, "surface_cell": {"a": 5.51, "b": 9.55, "gamma": 90.0}}}, "ground_state": {"method": "r²SCAN", "program": "our DFT code", "energy_above_hull_meV_per_atom": 1, "magnetic_order": "none"}, "notes_on_the_results": {"notes": ["Another cut of this face gives 0.85 J/m², as the mean of its two sides.", "The remaining notes are on the crystal's structure and ground state.", "Only estimates put some other structures of this formula higher, so one may still be lower. They rest partly on a stored DFT result in VASP's r²SCAN+rVV10, shifted by a fit to the scale of our DFT code's r²SCAN, and partly on a structure that a learned potential relaxed, and DFT didn't."]}, "run_times": {"this_property": ["The learned potential PET-OMat, first guess at the structure, which DFT may not use (6 atoms): 9 s on 4 vCPUs (AMD EPYC).", "The learned potential PET-OMat, screening and relaxations of candidate slabs, 3 runs (at most 112 atoms): from 32 s (1 face) to 2.9 min (7 faces) on 16 vCPUs, summing to 4.8 min.", "Our DFT code, r²SCAN relaxation in a fixed cell, 6 runs (cell with vacuum): from 21 s (18 atoms, 49 k-points, 4 steps) to 2.6 min (30 atoms, 35 k-points, 6 steps) on 16 vCPUs (AMD EPYC), summing to 7.4 min.", "Our DFT code, r²SCAN single point, 8 runs: from 20 s (18 atoms, 100 k-points, cell with vacuum) to 2.7 min (30 atoms, 70 k-points, cell with vacuum) on 16 vCPUs, summing to 11 min.", "Our DFT code, r²SCAN single point, 3 runs (6 atoms): from 69 s (1,500 k-points) to 2.1 min (1,680 k-points) on 4 vCPUs (AMD EPYC), summing to 4.5 min.", "Together these used 6.6 vCPU-hours.", "These runs were for 6 cuts of its faces together."]}}